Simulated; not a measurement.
{"formula": "Li3NbO4", "space_group": "P2/c", "property": "point defect", "of": {"defect": "F on O's site", "site": ["O", "4g", 0.257, 0.136, 0.0172]}, "method": {"name": "r²SCAN supercell at one k-point, searched from several starting structures in PBEsol, relaxed in VASP, given its energies by single points in our DFT code, corrected for its size, and set against HSE06's band edges", "program": "VASP 6.6.1 for the supercells' structures, with our DFT code for their energies, our DFT code for the band edges and the permittivity, and pydefect 0.10.1 for the correction", "known_error": "Twenty donors' levels were 0.15 eV from measured ones on average, but the seven deeper than 0.1 eV were 0.4 off and the worst 1.4; formation energies were 0.5 eV off for Schottky and Frenkel pairs, nearly all in halides, and a like calculation of neutral oxygen vacancies was 0.8 eV off. All those tests but the oxygen vacancies' had VASP's energies for the supercells, and not our DFT code's. The cells weren't relaxed again in our DFT code, which would usually change the energies only slightly. A capture's relaxation and emission peak are more sensitive to that."}, "notes": ["Charges from +1 to −1 were calculated, in a supercell of 96 atoms whose images lie 9.8 Å apart. There, at one mean-value k-point, away from Γ, VASP relaxed twelve defect structures with PBEsol, and then, with r²SCAN, the best at each charge that the defect held. A relaxation stops, often at its first step in the second functional, once it is predicted to gain under 4 meV more in the first or 8 meV in the second, and that gain is counted. One that runs out of steps may have up to 50 meV left. The size correction (after Kumagai and Oba) uses a static permittivity of 15 to 29 by axis. Of two sites it is on the one that is lowest at a charge of +1, by 0.11 eV in PBEsol. Its other charges were started only there, and on another site its levels may differ.", "The remaining notes are on the crystal's structure and ground state.", "In a wide-gap oxide of Ti, V, Nb, Ta, Mo or W, the gap in r²SCAN is typically 0 to 15% below the measured edge of absorption, by our tests."], "caution": "Some of these results are doubtful; see the notes after them.", "structure": {"cell": {"a": 5.11, "b": 6.009, "c": 5.109, "beta": 108.78}, "sites": [["Li", "2e", 0, 0.0884, 0.25], ["Li", "2e", 0, 0.6283, 0.25], ["Li", "2f", 0.5, 0.8713, 0.25], ["Nb", "2f", 0.5, 0.3416, 0.25], ["O", "4g", 0.257, 0.136, 0.0172], ["O", "4g", 0.2749, 0.3901, 0.4976]], "relaxed_in": "r²SCAN", "starting_structure": "a calculated one from the Open Quantum Materials Database"}, "values": {"host_band_gap_eV": 5.48, "stable_charges": [1, 0, -1], "transition_levels": [{"charges": "+1/0", "above_valence_band_eV": 4.21, "below_conduction_band_eV": 1.27, "kind": "electron localised at the defect"}, {"charges": "0/-1", "above_valence_band_eV": null, "below_conduction_band_eV": null}], "formation_energy_with_fermi_level_at_valence_band_top_eV": {"+1": -3.22, "0": 1.0, "-1": 5.69}, "formation_energy_with_fermi_level_in_mid_gap_eV": -0.48, "growth_for_these_energies": {"favours_the_defect": "most", "chemical_potentials_from_elements_at_0_K_eV": {"F": -4.62, "O": -3.55}, "in_equilibrium_with": ["solid LiF from the Materials Project", "solid LiNbO₂ from the Materials Project"]}, "unpaired_electrons": {"+1": 0, "0": 1, "-1": 0}, "capture_of_a_carrier": {"charge_before": 0, "captures": "hole", "zero_phonon_line_eV": 4.21, "relaxation_energy_eV": 1.25, "mean_phonon_energy_meV": 69, "huang_rhys_factor": 18.3, "classical_barrier_to_nonradiative_capture_eV": 1.75, "emission_peak_if_radiative_eV": 2.96, "emission_width_at_300_K_eV": 0.74}}, "ground_state": {"method": "r²SCAN", "program": "our DFT code", "energy_above_hull_meV_per_atom": 6, "magnetic_order": "none"}, "notes_on_the_results": {"notes": ["Aligned by the mean electrostatic potential, HSE06's valence-band top lies 0.76 eV below r²SCAN's, and its conduction-band bottom 0.40 eV above r²SCAN's, whose gap is 4.32 eV with the supercell's settings. Unless it is said below, a deep level stays put while those edges move, so its depth changes by that edge's shift.", "The formation energies and levels are from single points in our DFT code with r²SCAN, at the same k-point, on the structures that VASP relaxed: the perfect cell's and the defect's at charges of +1, 0 and −1, and also as the trapped electron distorts it. The elements' energies are our DFT code's too, as the chemical potentials are. The structures, the spins, the orbitals that decide which states count and the relaxation that follows a capture are VASP's. So are r²SCAN's own gap and band edges above, and the energy by which the perfect crystal traps a carrier, which therefore compares only roughly with the energies here.", "At the level (+1/0) the electron is localised on a single Nb (one with 1 F and 5 O neighbours). Its energy is taken from the orbital that it fills, in the distorted cell with that orbital empty, since r²SCAN would spread it out, and moves with the conduction-band bottom from r²SCAN to HSE06. The level (0/−1) isn't settled, since if the localised electron comes out too deep, it comes out too near the conduction band. The crossing (+1/−1) doesn't depend on that, and lies 4.45 eV above the valence-band top.", "At a charge of +1, it has 5 Li at 2.08 to 2.17 Å and 1 Nb at 2.19 Å, where O had 1 Nb at 1.88 Å and 5 Li at 2.06 to 2.13 Å. At a charge of −1, it has 5 Li at 2.08 to 2.13 Å and 1 Nb at 2.28 Å, where O had 1 Nb at 1.88 Å and 5 Li at 2.06 to 2.13 Å. At a charge of 0 the defect has the localised electron. 54% of its orbital is on one Nb, with 19% on another Nb and 13% in all on two O nearby. The first Nb's 5 bonds to O, of 1.89 to 2.12 Å, change by between −0.02 and +0.10 Å, and its bond to F, of 2.19 Å, lengthens by 0.03 Å.", "At a charge of 0 the defect can capture a hole from the valence-band top, which frees 4.21 eV. The atoms then move, by 2.0 amu^½ Å in mass-weighted distance, and give 1.25 eV to phonons, so the emission peaks at 2.96 eV. Of that relaxation, 0.39 eV is the correction for the cell's size, mostly for the ions' polarisation beyond it. The motion and its forces are only those within the cell. By the forces that set off that motion, the phonons' mean energy is 69 meV, and so the Huang–Rhys factor is 18. That makes the band 0.69 eV wide at half its height in the cold, and 0.74 eV at 300 K. The two states' parabolas cross 1.7 eV up, which is the classical barrier to capture without light. Any error in HSE06's gap passes into these energies. Stiff modes rule the phonons' mean energy, so the Huang–Rhys factor is a lower bound. The hole is taken from its band's edge, though by this method it first traps itself in this crystal, by 0.72 eV, which would lower the zero-phonon line by as much. In our tests in GaN, this method's emission peaks were 0.15 to 0.9 eV too low.", "By this method an electron also traps itself in the perfect crystal, by 0.81 eV, so no more than the rest of its depth binds it to the defect.", "These numbers aren't settled, and are only for information. Counted from the valence-band top, the runs put the level (0/−1) at 4.69 eV.", "F₂ and O₂ are taken as no richer than at 1000 K and 1 bar, and all else is at 0 K. With the Fermi level less than 3.22 eV above the valence-band top its energy is below zero, so it would form until it had pushed the Fermi level back.", "The charge 0 is stable by only 0.24 eV, which is within this method's error, so it may not be stable at all. Only the nearest neighbours are listed, so longer bonds may be left out. In such a compound of Nb, HSE06's gap may be too wide as well as too narrow, and the levels' depths err with it. The edges' error also passes into the formation energies of charged states, and of those with a shallow or localised carrier.", "The remaining notes are on the crystal's structure and ground state.", "The crystal lies 6 meV per atom above another structure of this formula, a measured one (COD 2009724) in space group I-43m."]}, "run_times": {"this_property": ["Our DFT code, r²SCAN single point (16 atoms, 60 k-points): 5 s on 4 vCPUs (Intel Xeon).", "Our DFT code, HSE06 single point with band energies (16 atoms, 45 k-points, bands at 6 k-points): 29 s on 16 vCPUs (AMD EPYC).", "Our DFT code, r²SCAN single point with band energies (16 atoms, 144 k-points, bands at 4 k-points): 9 s on 4 vCPUs (Intel Xeon).", "Our DFT code, r²SCAN DFPT Γ-point phonons, permittivity and Born charges with their ground state (16 atoms, 60 k-points, further k-points of its own for the field's response): 24 s on 16 vCPUs (AMD EPYC).", "pydefect, finite-size charge corrections, 15 runs: 2 to 5 s each on 4 vCPUs, summing to 41 s.", "Our DFT code, r²SCAN single point, 5 runs (96 atoms, 1 k-point): from 21 s (charged cell) to 52 s (spin-polarised) on 4 vCPUs (Intel Xeon), summing to 2.5 min.", "Our DFT code, r²SCAN single point with band energies (16 atoms, 144 k-points, bands at 16 k-points): 19 s on 4 vCPUs (Intel Xeon).", "Its runs, timed or not, include those on the perfect crystal, and any on an element, but not those behind its hull of competing phases."]}}